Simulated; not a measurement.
{"step": "CH3C(O)O* + O* → CH2C(O)O* + OH*", "face": "Rh(100)", "about": "Part of a network of reactions for the thermal atomic layer deposition of Rh on itself. The slab was cut from the crystal at rev-vdW-DF2's lattice (a = 3.811 Å), and is 7.6 Å thick, with its lowest 60% of atoms held. In rev-vdW-DF2 its surface energy is 14% above that of the lowest face that was tried, (111). In rev-vdW-DF2's tests of this slab with Cl, CO and an adatom, a finer k-mesh than the energies' moved an energy of adsorption by up to 0.01 eV (0.6%), a wider cell (where the site was the same) by 0.007 eV (0.4%), and more held layers by 0.02 eV (1.1%), where the percentages are of those energies' mean size.", "method": "Plane-wave PAW DFT in our DFT code. rev-vdW-DF2 made the structures and vibrations, from starts that learned potentials proposed, and r²SCAN+rVV10, optB88-vdW and RPBE are single points on those structures. optB88-vdW is close kin to rev-vdW-DF2, so their agreement shows little, and RPBE has no dispersion, so it binds large fragments too weakly. A star marks what is adsorbed. Each fragment is alone in its cell on a clean face, where a film that grows is crowded and rough. Energies are electronic, with no zero-point energy unless they say so. The slab is Rh80, with its lowest 48 atoms held, in a cell of 1.16 nm² by 25 Å, with a dipole correction. Its k-mesh is 2×2 shifted for structures and 3×3 for energies, which are extrapolated from a Gaussian smearing of 0.2 eV. Each energy had a search for lower electronic states. rev-vdW-DF2's also tested for a magnet, and the other methods have spin only where it found one. Wavenumbers are with the slab held still, so by the reduced mass the stretch of a bond to one of its atoms is too low, by up to about half where that atom is much the lighter. Reactants and products are each at their lowest found, and apart, from runs that aren't among those timed here. Atoms count as bonded within 1.22 times the sum of their covalent radii plus 0.1 Å, and hollows of different stacking aren't told apart.", "search": "The learned potential PET-MAD began 18 scans and 40 guesses with the bonds half made, and refined the lowest, which it also tried at 24 other places. Another learned potential climbed from 32 copies of the lowest tops. DFT tried 3 of the lowest paths, and a lower one may exist. Moves between sites and conformers are taken to be faster than the step. One calculator jumped between all these structures, which is the likely cause of any warning on its trajectory's energy.", "known_errors": ["Against 15 barriers of small molecules on Ru, Rh, Ir and NiAl, derived from measurements (three are those of functionals that match molecular beams, one of them RPBE), the mean absolute error was 0.41 eV (46% of the mean size) in rev-vdW-DF2, 0.50 (55%) in r²SCAN+rVV10, 0.35 (39%) in optB88-vdW and 0.16 (18%) in RPBE. On average rev-vdW-DF2 put the 7 from the gas 0.56 eV (77%) too low, the 5 splittings on the surface 0.29 eV (31%) too low and the 3 recombinations 0.28 eV (22%) too high. In rev-vdW-DF2, 29 differences between them of over 0.2 eV (0.87 on average) were 58% off, and 86% had the right sign. So rev-vdW-DF2 missed our pass mark (0.2 eV and 25%, with differences under 50% off and 85% right in sign). RPBE met it. Trends between faces are barely tested. No measured case had a halogen, a precursor or a large ligand, or was on Mo or a silicide.", "A random 162 steps were searched again on PET-MAD alone, about three times as hard and from another seed. In rev-vdW-DF2 its top was over 0.1 eV lower (about 14% of a typical barrier) in 24, and that much higher in 11. Only 10 of the lower ones were converged saddles that lead to the products, and those were at most 0.5 eV lower.", "As a test of the program alone, VASP made r²SCAN+rVV10 single points on the same structures for 1099 steps of smaller fragments without spin. Its barriers differed from our DFT code's by a mean 0.004 eV (0.6% of their mean size), and by at most 0.03."], "outcome": "The top is a saddle that was converged on DFT's forces, with a negative curvature along its mode. DFT relaxations from its two sides gave the structures before and after it. Those could stop at 0.05 eV/Å, so either may be a shelf and no true minimum.", "top_above_the_reactants_eV": {"rev-vdW-DF2": 0.98, "r²SCAN+rVV10": 0.92, "optB88-vdW": 1.02, "RPBE": 1.38, "range": "0.46 eV, 43% of their mean size (0.10 eV without RPBE)"}, "reaction_energy_eV": {"rev-vdW-DF2": -0.04, "r²SCAN+rVV10": -0.19, "optB88-vdW": 0.01, "RPBE": 0.36, "range": "0.55 eV, 367% of their mean size (0.20 eV without RPBE)", "signs": "differ, but only by RPBE's"}, "rates": {"about": "By transition-state theory, at kT/h over the highest in free energy of the top and the two sides, with no tunnelling, diffusion or count of equivalent paths. Where two fragments meet, a constant is per site, and is to be multiplied by both coverages. The adsorbate's atoms vibrate harmonically on a rigid slab, with imaginary modes and those under 50 cm⁻¹ raised to that, which understates the entropy of what is loosely bound.", "°C": [200, 300, 400], "forward": {"rev-vdW-DF2_zero_point_change_to_the_top_eV": -0.13, "rev-vdW-DF2_prefactor_over_the_top_at_300_°C_per_s": "5.8e+10", "log10_rate_constant_per_s": {"rev-vdW-DF2": [1.8, 3.3, 4.4], "r²SCAN+rVV10": [2.5, 3.9, 4.9], "optB88-vdW": [1.4, 3.0, 4.2], "RPBE": [-2.5, -0.2, 1.4], "range": [5.0, 4.1, 3.5], "range_without_RPBE": [1.1, 0.9, 0.7]}}, "backward": {"rev-vdW-DF2_zero_point_change_to_the_top_eV": -0.13, "rev-vdW-DF2_prefactor_over_the_top_at_300_°C_per_s": "4.6e+12", "log10_rate_constant_per_s": {"rev-vdW-DF2": [3.2, 4.9, 6.0], "r²SCAN+rVV10": [2.3, 4.2, 5.5], "optB88-vdW": [3.3, 5.0, 6.1], "RPBE": [3.2, 4.9, 6.0], "range": [1.0, 0.8, 0.6], "range_without_RPBE": [1.0, 0.8, 0.6]}}}, "in_rev-vdW-DF2": {"apart": {"CH3C(O)O*": "O to 1 Rh (×2)", "O*": "O to 4 Rh", "CH2C(O)O*": "C to 1 Rh; O to 1 Rh; O to 2 Rh", "OH*": "O to 2 Rh"}, "along_the_path": {"before": {"eV_against_the_top_on_the_structures_mesh": -0.78, "parting_C1–H3_Å": 1.1, "forming_H3–O8_Å": 2.45, "bonded": "O to 2 Rh (×3)"}, "top": {"eV_against_the_top_on_the_structures_mesh": 0.0, "parting_C1–H3_Å": 1.47, "forming_H3–O8_Å": 1.18, "bonded": "O to 2 Rh (×3)"}, "after": {"eV_against_the_top_on_the_structures_mesh": -0.19, "parting_C1–H3_Å": 3.33, "forming_H3–O8_Å": 0.98, "bonded": "O to 2 Rh (×3)"}}, "at_the_top": {"bonds_to_the_slab_Å": {"O6–Rh(s)": [2.15, 2.19], "O7–Rh(s)": [2.15, 2.19], "O8–Rh(s)": [2.0, 2.0]}, "own_bonds_Å": {"C1–H2": 1.09, "C1–H4": 1.09, "C1–C5": 1.42, "C5–O6": 1.32, "C5–O7": 1.32, "H3–O8": 1.18}, "bader_charge_e": -1.33, "bader_charges_e": {"C1": -0.13, "H2": 0.06, "H3": 0.44, "H4": 0.06, "C5": 1.22, "O6": -1.05, "O7": -1.05, "O8": -0.88}, "work_function_eV": {"clean": 5.37, "with_it": 5.22}, "d_band_centre_of_the_bonded_atoms_when_clean_eV": -1.69, "largest_move_of_a_slab_atom_Å": 0.11, "wavenumbers_cm-1": "1185i 117 142 184 203 277 297 350 381 489 538 613 616 644 910 961 982 1182 1206 1241 1324 1437 3032 3127", "structure_Å": "C1 0.00 0.00 3.02; H2 -0.93 0.16 3.57; H3 0.00 1.20 2.17; H4 0.93 0.16 3.57; C5 0.00 -1.10 2.12; O6 -1.14 -1.61 1.69; O7 1.14 -1.61 1.68; O8 0.00 2.18 1.53; Rh(s) -1.37 -3.06 0.06; Rh(s) -1.42 -0.30 0.00; Rh(s) 1.37 -3.06 0.06; Rh(s) 1.42 -0.30 0.00; Rh(s) -1.39 2.37 0.10; Rh(s) 1.39 2.37 0.10"}}, "run_times": ["a search for a fragment's poses with the learned potential PET-MAD (87 atoms): 673 s on 16 vCPUs (Intel Xeon).", "a search for a step's saddles with the learned potential PET-MAD (88 atoms): 2,067 s on 16 vCPUs (Intel Xeon).", "rev-vdW-DF2 search for a saddle and its ends in our DFT code, with the learned potential PET-MAD choosing the steps (88 atoms): 1,062 s on 16 vCPUs (Intel Xeon).", "rev-vdW-DF2 relaxation of a slab in our DFT code (80 atoms): 67 s on 16 vCPUs (Intel Xeon).", "rev-vdW-DF2 single point on a slab in our DFT code, with a search for lower electronic states, 3 runs (80 to 88 atoms): 36 to 509 s each on 16 vCPUs (AMD EPYC).", "r²SCAN+rVV10 single point on a slab in our DFT code, with a search for lower electronic states, 2 runs (80 to 88 atoms): 157 to 310 s each on 16 vCPUs (AMD EPYC).", "optB88-vdW single point on a slab in our DFT code, with a search for lower electronic states, 2 runs (80 to 88 atoms): 59 to 129 s each on 16 vCPUs (AMD EPYC, Intel Xeon).", "RPBE single point on a slab in our DFT code, with a search for lower electronic states, 2 runs (80 to 88 atoms): 94 to 153 s each on 16 vCPUs (AMD EPYC, Intel Xeon).", "searches for saddles and their ends with a learned potential, and not DFT (88 atoms): 20 s on one shared H100.", "rev-vdW-DF2 force constants of an adsorbate by finite differences in our DFT code, 2 runs (88 atoms): 555 to 1,399 s each on 16 vCPUs (AMD EPYC, Intel Xeon)."]}